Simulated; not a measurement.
{"formula": "ZrBr", "space_group": "R-3m", "property": "plasma frequency and Fermi velocity", "method": {"name": "r²SCAN+rVV10", "program": "The DFT code and BoltzTraP2 26.3.1", "known_error": "In our tests on 28 metals, its plasma frequencies missed the measured ones by 13% in the median and were mostly too high, most of all in the magnets Fe and FeSn, at 1.7 and 2.6 times the measured."}, "notes": ["BoltzTraP2 interpolated the bands from 595 irreducible k-points. The sums over the Fermi surface are at 300 K, without spin–orbit coupling. The plasma frequency is Drude's, unscreened. All electrons are taken to have one mean free path λ, which isn't calculated. Correlations that make electrons heavier are left out."], "caution": "Some of these results are doubtful; see the notes after them.", "values": {"plasma_frequency_eV": 0.52, "rms_fermi_velocity_1e5_m_per_s": 1.34, "resistivity_times_mean_free_path_1e-16_ohm_m2": 309, "lowest_plasma_frequency_eV": 0.08, "highest_plasma_frequency_eV": 0.63, "resistivity_times_mean_free_path_along_best_axis_1e-16_ohm_m2": 211, "resistivity_times_mean_free_path_along_worst_axis_1e-16_ohm_m2": null}, "structure": {"cell": {"a": 3.516, "c": 28.12}, "sites": [["Zr", "6c", 0, 0, 0.2082], ["Br", "6c", 0, 0, 0.3915]], "relaxed_in": "r²SCAN+rVV10", "starting_structure": "a measured one from the Crystallography Open Database"}, "ground_state": {"method": "r²SCAN+rVV10", "program": "dft", "energy_above_hull_meV_per_atom": 0, "magnetic_order": "none"}, "notes_on_the_results": {"notes": ["The plasma frequency is 0.63 eV in the ab plane and 0.08 along c, with a root mean square of 0.52. On their own k-mesh, these sums have 0.14 states per eV and atom at the Fermi level.", "The resistivity times λ is 211 × 10⁻¹⁶ Ω m² in the ab plane and 4400 along c, with a harmonic mean of 309. A product of over 999 isn't given as a value, since it is only rough, and the k-mesh's noise can make it far too low.", "A plasma frequency under 0.2 eV may be mostly the k-mesh's noise.", "In this method it has few carriers, whose number rests on a slight overlap of the bands, so these figures are only rough.", "The remaining notes are on the crystal's structure and ground state.", "The ground state's bands, in r²SCAN+rVV10, touch or overlap only slightly, and that functional can close a real gap."]}, "run_times": {"this_property": ["r²SCAN+rVV10 single point with band energies, 4 runs (4 atoms, 578 k-points): from 6 s (bands at 88 k-points) to 13 s (bands at 320 k-points) on 4 vCPUs (AMD EPYC), summing to 44 s.", "r²SCAN+rVV10 single point with band energies (4 atoms, 578 k-points, bands at 595 k-points): 9 s on 16 vCPUs (AMD EPYC).", "BoltzTraP2, band interpolation and Boltzmann transport, 3 runs (4 atoms, 3 bands): from 2 s (88 irreducible k-points) to 4 s (595 irreducible k-points) on 4 vCPUs (AMD EPYC), summing to 8 s.", "Together these used 5.9 vCPU-minutes."]}}